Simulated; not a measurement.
{"formula": "Sr3Au3Zn8", "space_group": "Immm", "property": "electric field gradients and quadrupole couplings", "method": {"name": "r²SCAN", "program": "dft", "known_error": "These runs use's own PAW data, which differ from the ground state's."}, "notes": ["The gradients are for atoms at rest. Vzz is the tensor's principal value of largest size. A coupling is the size of eQVzz/h, for the isotope's tabulated quadrupole moment Q (Stone, IAEA, INDC(NDS)-0833, 2021). A site's number counts its element's sites in the structure's order.", "Spin–orbit coupling is left out, which can move the gradients at and beside Au. In our tests it moved some heavy elements' by next to nothing, and Bi's in Bi₂Se₃ by over half."], "caution": "Some of these results are doubtful; see the notes after them.", "values": {"sites": {"Sr1": {"Vzz_1e21_V_per_m2": -3.67, "asymmetry": 0.94, "isotope": "87Sr", "quadrupole_coupling_size_MHz": 27.0, "highest_NQR_line_MHz": 4.17}, "Sr2": {"Vzz_1e21_V_per_m2": -4.7, "asymmetry": 0.05, "isotope": "87Sr", "quadrupole_coupling_size_MHz": 34.7, "highest_NQR_line_MHz": 5.78}, "Au1": {"Vzz_1e21_V_per_m2": 17.2, "asymmetry": 0.48, "Vzz_axis": "along a", "isotope": "197Au", "quadrupole_coupling_size_MHz": 227, "highest_NQR_line_MHz": 118}, "Au2": {"Vzz_1e21_V_per_m2": 25.8, "asymmetry": 0.67, "Vzz_axis": "along b", "isotope": "197Au", "quadrupole_coupling_size_MHz": 341, "highest_NQR_line_MHz": 183}, "Zn1": {"Vzz_1e21_V_per_m2": 3.67, "asymmetry": 0.21, "isotope": "67Zn", "quadrupole_coupling_size_MHz": 10.8, "highest_NQR_line_MHz": 3.22}, "Zn2": {"Vzz_1e21_V_per_m2": -5.0, "asymmetry": 0.05, "isotope": "67Zn", "quadrupole_coupling_size_MHz": 14.8, "highest_NQR_line_MHz": 4.42}}}, "structure": {"cell": {"a": 4.488, "b": 9.782, "c": 13.053}, "sites": [["Sr", "2a", 0, 0, 0], ["Sr", "4i", 0, 0, 0.3216], ["Au", "2d", 0.5, 0, 0.5], ["Au", "4h", 0, 0.2468, 0.5], ["Zn", "8l", 0, 0.2794, 0.1219], ["Zn", "8l", 0, 0.352, 0.3164]], "relaxed_in": "r²SCAN", "starting_structure": "a calculated one from the Alexandria database"}, "ground_state": {"method": "r²SCAN", "program": "dft", "energy_above_hull_meV_per_atom": 79, "magnetic_order": "none"}, "notes_on_the_results": {"notes": ["At Au1, a coarser mesh of k-points changes the gradient by 10%.", "By Löwdin's projections in the DFT code, Au1's d orbitals hold 9.74 electrons, and dxy + dx²−y² − (dxz + dyz)/2 − dz² is −0.03, with z along the axis of Vzz; Au2's d orbitals hold 9.74 electrons, and dxy + dx²−y² − (dxz + dyz)/2 − dz² is −0.02, with z along the axis of Vzz. These counts move charge from anions to cations, so they compare only between sites with like neighbours, and to about 0.03 electron. A positive imbalance makes Vzz more positive, but uneven p orbitals, which aren't counted, often outweigh it.", "The gradient at Au1 and Au2 is less sure than the known error says. Those of linear gold(I) were 11 to 38% too small, and those of square-planar gold(III) up to 1.9 mm/s off, most of all where the measured one is near zero.", "At Sr1, Sr2, Zn1 and Zn2, a coarser mesh of k-points may change the gradient by up to a quarter, or by 0.04 × 10²¹ V/m² where it is small.", "Where the asymmetry is near 1, Vzz's sign and axis say little."]}, "run_times": {"this_property": ["r²SCAN single point with electric field gradients (14 atoms, 675 k-points): 41 s on 4 vCPUs (Intel Xeon).", "r²SCAN single point with electric field gradients on a coarser k-mesh as a check (14 atoms, 324 k-points): 28 s on 4 vCPUs (Intel Xeon).", "r²SCAN single point (14 atoms, 324 k-points): 32 s on 16 vCPUs (Intel Xeon).", "Together these used 13 vCPU-minutes."]}}